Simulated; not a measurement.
{"material": "R-3m Sb(0001) on Fm-3m Pd(111)", "family": "joints between two conductors", "design": {"substrate": "Pd", "film": "Sb", "fit": 1}, "method": "One abrupt interface between two stoichiometric slabs in vacuum, at 0 K, with the film strained to the substrate. Indices are on the axes of each space group's standard setting. Each crystal was relaxed beforehand in r²SCAN+rVV10 in VASP. The learned potential PET-MAD ranked its faces and endings, and with D3 chose the arrangement, and but for magnetic metals and some other magnets set the film's thinning and inner displacements and each slab's far face, which DFT holds as they are. r²SCAN+rVV10 in our DFT code (PAW, 480 eV, dipole correction) relaxed up to 6 Å on each side of the interface, and the same atoms of each slab alone, for up to three pairs of endings. The values are those of the pair with the highest work of separation less the cost of its two cuts, which is the potential's less what the bare slabs gain in DFT.", "check_against_measurements": {"summary": "The works were compared with published values for 30 pairs. The 6 pairs of solid elements, whose values rest on estimated surface energies, were 0.27 J/m² off (root mean square), but the 24 of a metal on a carbide, nitride or boride, mostly measured as liquid drops and then raised by 28% (the median by which the solid metals' calculated surface energies exceed their liquids' measured surface tensions), were 1.3 J/m² too high on average, and their differences hardly beat predicting none (1.15 against 1.26 J/m²). The work functions of 41 faces, nearly all of elements, were 0.31 eV off, and 0.11 eV too low on average. Works between other compounds, and the distance, are unchecked. About a fifth of the library was added after this comparison: most of its magnets, ordered alloys and semimetals, every crystal of over 24 atoms, and those with Pr, Nd or a noble gas.", "properties": {"work of separation": {"bar": "missed, with an error in a change of 1.18 J/m², against a bar of 0.45 and 1.44 for predicting no change", "least_change_taken_as_resolved": "1.45 J/m²"}, "contact potential": {"bar": "missed, with an error in a change of 0.41 eV, against a bar of 0.30 and 0.82 for predicting no change", "least_change_taken_as_resolved": "0.45 eV"}}}, "warnings": ["Nothing tests how far the two crystals would react in time, or whether this interface could be grown. Other faces, endings or oxygen contents can give very different values."], "caution": "Some of these results are doubtful; see the notes after them.", "substrate": {"formula": "Pd", "space_group": "Fm-3m", "lattice_lengths_A": [3.897, 3.897, 3.897], "face": "(111)", "cells_in_the_ending": 1, "outer_planes_before_relaxing": "Pd, Pd at 2.3 Å", "bare_work_function_eV": 5.32}, "film": {"formula": "Sb", "space_group": "R-3m", "lattice_lengths_A": [4.33, 4.33, 11.337], "face": "(0001)", "cells_in_the_ending": 1, "outer_planes_before_relaxing": "Sb, Sb at 1.5 Å", "note": "The lattice lengths are the unstrained crystal's, and the bare levels the strained film's.", "bare_work_function_eV": 4.06}, "fit": "3 cells of Sb(0001) on 7 of Pd(111), with [1-100] along [2-31], in 46.0 Å² and 66 atoms; the film is strained by −2.8% and −2.8% in the plane and +3.8% along its normal", "values": {"work_of_separation_J_per_m2": 2.25, "shortest_distance_across_A": 2.48, "contact_potential_eV": -1.27}, "standard_errors": {}, "definitions": {"work_of_separation_J_per_m2": "The energy to part the interface into two relaxed slabs, with the film still strained.", "shortest_distance_across_A": "The shortest distance between an atom of the substrate and one of the film.", "contact_potential_eV": "The film's work function less the substrate's, on the bare faces that join."}, "search": ["the learned potential PET-MAD, with D3's dispersion, relaxed 32 placings, and has a work of separation of 2.32 J/m² for this one", "Sb ends, before relaxing and in one cell of its face, in Sb, Sb at 1.5 Å"], "other_endings": [], "bonding": "shortest distance across 2.48 Å (Sb–Pd, the film's atom first); contacts within 1.17 times their covalent radii and 0.7 Å of both atoms' shortest: Sb–Pd 15.2 per nm² at 2.48–2.63 Å", "structure": {"cell_A": [[-1.378, 7.16, 0.0], [-5.512, -4.773, 0.0], [0.0, 0.0, 40.32]], "symbols": "Pd Pd Pd Pd Pd Pd Pd Pd Pd Pd Pd Pd Pd Pd Pd Pd Pd Pd Pd Pd Pd Pd Pd Pd Pd Pd Pd Pd Pd Pd Pd Pd Pd Pd Pd Pd Pd Pd Pd Pd Pd Pd Sb Sb Sb Sb Sb Sb Sb Sb Sb Sb Sb Sb Sb Sb Sb Sb Sb Sb Sb Sb Sb Sb Sb Sb", "substrate_atoms": 42, "positions_from_the_learned_potential_A": [[-2.75, -1.59, 6.82], [-4.13, -0.8, 9.08], [-5.51, 0.0, 11.3], [-2.75, -1.59, 13.54], [-4.12, -0.8, 15.75], [-4.16, -2.37, 18.07], [-4.13, 0.8, 6.82], [-5.51, 1.59, 9.08], [0.0, 0.0, 11.3], [-4.13, 0.8, 13.53], [-5.51, 1.61, 15.75], [-5.51, 0.01, 17.91], [-1.38, 0.8, 6.82], [-2.75, 1.59, 9.08], [-4.13, 2.39, 11.3], [-1.38, 0.8, 13.54], [-2.76, 1.59, 15.78], [-2.78, -0.02, 18.04], [-2.75, 3.18, 6.82], [-4.13, 3.97, 9.08], [-4.13, -2.39, 11.3], [-2.76, 3.18, 13.54], [-4.13, 3.98, 15.79], [-4.13, 2.37, 18.06], [-5.51, 3.18, 6.82], [-5.51, -3.19, 9.08], [-1.38, 2.39, 11.3], [-5.51, 3.19, 13.54], [-5.52, -3.17, 15.79], [-6.86, 2.39, 18.07], [-5.51, -1.59, 6.82], [-1.38, 3.97, 9.08], [-2.76, 4.77, 11.3], [-5.51, -1.59, 13.53], [-1.4, 3.97, 15.76], [-1.39, 2.42, 18.08], [-1.38, 5.57, 6.82], [-1.38, -0.8, 9.08], [-2.76, 0.0, 11.3], [-1.38, 5.57, 13.53], [-1.36, -0.8, 15.79], [-2.74, 4.79, 18.09], [-3.27, -0.82, 33.5], [-4.18, 3.95, 31.94], [-2.35, 5.54, 29.52], [-1.89, 3.15, 27.97], [-4.18, 3.95, 25.62], [-2.33, 5.53, 24.03], [-3.22, -0.83, 21.85], [-4.17, 3.95, 20.13], [-6.02, 2.36, 33.5], [-5.56, -0.02, 31.94], [-3.73, 1.56, 29.52], [-3.27, -0.82, 27.97], [-5.56, -0.03, 25.62], [-3.74, 1.55, 24.04], [-6.02, 2.39, 21.85], [-5.57, -0.04, 20.38], [-1.89, 3.16, 33.5], [-1.43, 0.77, 31.94], [-5.1, -2.42, 29.52], [-6.02, 2.36, 27.97], [-1.43, 0.77, 25.62], [-5.1, -2.4, 24.03], [-1.91, 3.12, 21.86], [-1.42, 0.77, 20.12]], "relaxed_positions_A": [[-2.75, -1.59, 6.82], [-4.13, -0.8, 9.08], [-5.51, 0.0, 11.3], [-2.75, -1.59, 13.54], [-4.12, -0.8, 15.78], [-4.15, -2.38, 18.08], [-4.13, 0.8, 6.82], [-5.51, 1.59, 9.08], [0.0, 0.0, 11.3], [-4.14, 0.79, 13.54], [-5.52, 1.6, 15.78], [-5.51, 0.0, 17.98], [-1.38, 0.8, 6.82], [-2.75, 1.59, 9.08], [-4.13, 2.39, 11.3], [-1.38, 0.79, 13.54], [-2.76, 1.59, 15.79], [-2.78, -0.01, 18.08], [-2.75, 3.18, 6.82], [-4.13, 3.97, 9.08], [-4.13, -2.39, 11.3], [-2.76, 3.18, 13.54], [-4.13, 3.98, 15.79], [-4.13, 2.37, 18.08], [-5.51, 3.18, 6.82], [-5.51, -3.19, 9.08], [-1.38, 2.39, 11.3], [-5.51, 3.18, 13.54], [-5.51, -3.18, 15.79], [-6.87, 2.37, 18.09], [-5.51, -1.59, 6.82], [-1.38, 3.97, 9.08], [-2.76, 4.77, 11.3], [-5.51, -1.59, 13.54], [-1.39, 3.97, 15.78], [-1.38, 2.41, 18.1], [-1.38, 5.57, 6.82], [-1.38, -0.8, 9.08], [-2.76, 0.0, 11.3], [-1.38, 5.57, 13.54], [-1.38, -0.8, 15.8], [-2.74, 4.78, 18.1], [-3.26, -0.81, 33.61], [-4.18, 3.96, 32.05], [-2.34, 5.55, 29.63], [-1.88, 3.16, 28.08], [-4.18, 3.96, 25.73], [-2.33, 5.55, 24.14], [-3.19, -0.83, 21.88], [-4.15, 3.96, 20.16], [-6.02, 2.37, 33.61], [-5.56, -0.01, 32.05], [-3.72, 1.57, 29.63], [-3.26, -0.81, 28.08], [-5.56, -0.02, 25.73], [-3.73, 1.57, 24.13], [-6.01, 2.42, 21.88], [-5.55, -0.03, 20.46], [-1.88, 3.17, 33.61], [-1.42, 0.78, 32.05], [-5.1, -2.41, 29.63], [-6.02, 2.37, 28.08], [-1.42, 0.78, 25.73], [-5.1, -2.39, 24.13], [-1.92, 3.11, 21.89], [-1.4, 0.78, 20.16]], "largest_force_eV_per_A": 0.016}, "notes_on_the_results": {"warnings": ["Sb has few states at its Fermi level, which its faces, strain or doping can therefore move, and it's calculated without spin–orbit coupling."]}, "run_times": ["structure search with the learned potential PET-MAD and D3 (66 atoms): 79 s on 16 vCPUs (Intel Xeon).", "r²SCAN+rVV10 relaxation of a slab in our DFT code, 3 runs (24 to 66 atoms): 37 to 328 s each on 16 vCPUs (AMD EPYC).", "r²SCAN+rVV10 single point of a slab in our DFT code (66 atoms): 273 s on 60 vCPUs (AMD EPYC).", "r²SCAN+rVV10 single point of a slab in our DFT code, 2 runs (24 to 42 atoms): 102 to 155 s each on 16 vCPUs (AMD EPYC)."]}